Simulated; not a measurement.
{"formula": "La8PtSn2", "space_group": "C2/m", "property": "Bader charges", "method": {"name": "r²SCAN, with Bader's analysis of the density", "program": "our DFT code", "known_error": "In our tests on over 100 crystals, our DFT code's and VASP's mean charges of an element differed by 0.01 e in the median, and by about 0.3 e at most, in perchlorates, where our DFT code's match a calculation with all the electrons."}, "notes": ["Sites are numbered by element in the order of the structure's list, and are given only where an element's atoms differ by 0.05 e or more.", "A Bader charge is not an oxidation state: in a salt it's usually smaller, and in an alloy it also counts how the atoms share the space.", "Our own script averages the atoms' charges, and gives any maximum of the density on a bond between two like atoms of a non-metal or metalloid to those atoms.", "Electrons between the atoms, as in an electride, count as an atom's unless the density has a maximum there.", "The values leave out spin–orbit coupling."], "structure": {"cell": {"a": 20.34, "b": 5.238, "c": 7.08, "beta": 107.27}, "sites": [["La", "4i", 0.089, 0, 0.4528], ["La", "4i", 0.1495, 0, 0.9904], ["La", "4i", 0.2809, 0, 0.6904], ["La", "4i", 0.4857, 0, 0.2084], ["Pt", "2a", 0, 0, 0], ["Sn", "4i", 0.3236, 0, 0.2658]], "relaxed_in": "r²SCAN", "starting_structure": "a calculated one from the Alexandria database"}, "values": {"mean_charges_e": {"La": 0.77, "Pt": -2.38, "Sn": -1.91}, "charges_of_unlike_sites_e": {"La1": 0.68, "La2": 0.88, "La3": 0.77, "La4": 0.77}, "mean_basin_volumes_Å3": {"La": 30.1, "Pt": 36.5, "Sn": 41.4}}, "ground_state": {"method": "r²SCAN", "program": "our DFT code", "energy_above_hull_meV_per_atom": 54, "magnetic_order": "none"}, "run_times": {"this_property": ["Our DFT code, r²SCAN single point with Bader charges (11 atoms, 240 k-points): 21 s on 16 vCPUs (Intel Xeon)."]}}